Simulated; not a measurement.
{"formula": "La6MgSn2S14", "space_group": "P3", "property": "Seebeck coefficient against doping and temperature", "of": {"carriers": "electrons"}, "method": {"name": "Boltzmann equation at a constant relaxation time, on r²SCAN's bands with spin–orbit coupling", "program": "The DFT code and BoltzTraP2 26.3.1", "known_error": "In our only tests with gaps over 1 eV in r²SCAN, on three oxides and TiCoSb, whose gaps reach 2.2 eV, it fell short of all 14 measured coefficients, typically by a third. Our checks add no k-points between the lines that a note describes, so a value can occasionally be off by several times what they show, above all where many bands cross near an edge, as in a supercell."}, "notes": ["Each mass is that of one parabolic band with as many electrons and the same conductivity or Seebeck coefficient.", "The values without an axis are for grains of all orientations side by side.", "While one sign of carrier conducts, the coefficient depends on how the relaxation time changes with energy, and not on its length. The second set of values has scattering in proportion to the density of states, which in doped crystals missed measurements by more, nearly always falling short, and sometimes had the wrong sign.", "The highest power factor is sought among the dopings of 10¹⁷ to 10²¹ per cm³ that give the coefficient the carriers' own sign, and leave the Fermi level within 0.5 eV of the gap.", "Doping only moves the Fermi level in the static crystal's bands, which is crude at 10²¹ per cm³. Phonon drag and polarons are left out, and whether the crystal can be so doped or so heated isn't calculated.", "The remaining notes are on the crystal's structure and ground state.", "The gap in r²SCAN is typically 20 to 30% too narrow, by our tests."], "structure": {"cell": {"a": 10.38, "c": 6.04}, "sites": [["La", "3d", 0.1323, 0.3577, 0], ["La", "3d", 0.356, 0.2226, 0.4949], ["Mg", "1a", 0, 0, 0.7741], ["Sn", "1b", "1/3", "2/3", 0.4249], ["Sn", "1c", "2/3", "1/3", 0.9164], ["S", "1b", "1/3", "2/3", 0.8137], ["S", "1c", "2/3", "1/3", 0.3061], ["S", "3d", 0.0928, 0.5782, 0.2589], ["S", "3d", 0.0944, 0.2452, 0.5405], ["S", "3d", 0.2456, 0.1537, 0.0111], ["S", "3d", 0.5164, 0.0923, 0.7523]], "relaxed_in": "r²SCAN", "starting_structure": "a guess, made by putting other elements into another crystal's structure, and relaxing or resizing it with learned potentials"}, "values": {"net_doping_per_cm3": [1e+18, 1e+19, 1e+20, 1e+21], "seebeck_coefficient_microvolt_per_K": {"300 K": [-662, -464, -267, -77], "600 K": [-722, -524, -326, -131], "900 K": [-757, -559, -361, -165]}, "seebeck_coefficient_with_scattering_by_density_of_states_microvolt_per_K": {"300 K": [-630, -432, -242, -73], "600 K": [-706, -507, -310, -117], "900 K": [-749, -550, -353, -161]}, "seebeck_coefficient_by_axis_microvolt_per_K": {"a": {"300 K": [-673, -475, -278, -93], "600 K": [-741, -543, -345, -153], "900 K": [-780, -582, -384, -188]}, "c": {"300 K": [-659, -461, -264, -71], "600 K": [-716, -517, -319, -123], "900 K": [-748, -550, -351, -154]}}, "conductivity_over_relaxation_time_1e18_per_ohm_m_s": {"300 K": [0.013, 0.13, 1.2, 9.5], "600 K": [0.0094, 0.094, 0.92, 7.8], "900 K": [0.0076, 0.076, 0.75, 6.6]}, "conductivity_over_relaxation_time_by_axis_1e18_per_ohm_m_s": {"a": {"300 K": [0.0045, 0.045, 0.44, 3.7], "600 K": [0.0037, 0.037, 0.37, 3.4], "900 K": [0.0033, 0.033, 0.33, 3.1]}, "c": {"300 K": [0.03, 0.3, 2.9, 21], "600 K": [0.021, 0.21, 2.0, 17], "900 K": [0.016, 0.16, 1.6, 14]}}, "fermi_level_above_the_conduction_band_bottom_eV": {"300 K": [-0.14, -0.08, -0.02, 0.07], "600 K": [-0.34, -0.22, -0.09, 0.05], "900 K": [-0.55, -0.37, -0.19, 0.02]}, "conductivity_mass_in_electron_masses": {"300 K": [2.2, 2.2, 2.3, 3.0], "600 K": [3.0, 3.0, 3.0, 3.6], "900 K": [3.7, 3.7, 3.8, 4.2]}, "seebeck_mass_in_electron_masses": {"300 K": [3.7, 3.7, 3.6, 2.7], "600 K": [2.9, 2.9, 2.9, 2.5], "900 K": [2.6, 2.6, 2.6, 2.3]}, "highest_power_factor_over_relaxation_time_1e10_W_per_m_K2_s": {"300 K": 11, "600 K": 15, "900 K": 18}, "doping_at_that_power_factor_per_cm3": {"300 K": 3e+20, "600 K": 5e+20, "900 K": 8e+20}, "seebeck_coefficient_at_that_power_factor_microvolt_per_K": {"300 K": -184, "600 K": -188, "900 K": -187}, "gap_of_these_bands_eV": 2.42}, "ground_state": {"method": "r²SCAN", "program": "dft", "energy_above_hull_meV_per_atom": 0, "magnetic_order": "none"}, "notes_on_the_results": {"notes": ["The bands have a gap of 2.42 eV, against a gap of 2.44 eV without spin–orbit coupling. r²SCAN puts empty f bands too low and filled ones too high, so these results would be unreliable if the narrow f bands of La lay near a band edge, which this calculation doesn't tell.", "Within 0.3 eV of their bottom, the conduction bands have minima at a point near k = (0, 0, 0.35) (2 valleys), at K (2 valleys, 0.06 eV higher), at L (one valley, 0.14 eV higher), at a point near k = (0.67, −0.33, 0.13) (2 valleys, 0.18 eV higher) and further off at other points. Here k is in the reciprocal axes of the conventional cell. Valleys with a barrier of under 15 meV between them count as one. Where two bands cross, the interpolation can make the crossing look like a valley.", "The sums count the calculated bands' states within 1.2 eV of the band edges, with BoltzTraP2's limit on the Fermi function's argument (fd._FD_XMAX) set to 60. For the second set, our script finds the mean squared velocity at each energy in bins of 0.005 meV, on up to eight randomly shifted k-meshes. Some of the higher conduction bands in that range were left out, which can make the values at 900 K slightly off.", "BoltzTraP2 interpolated the bands from 1,502 k-points that symmetry leaves distinct, and misses further points near the edges by about 1 meV. The crystal's lattice planes lie up to 9.0 Å apart, so each k-point near a band edge was put on a line of 16 across the zone, at right angles to those planes. As a check, the sums were repeated with lines of half as many, with other random shifts. That changes the given tables of Seebeck coefficients and conductivities by 1% or less, with a coefficient's size taken as at least 86 μV/K and at most 500."]}, "run_times": {"this_property": ["r²SCAN+SOC single point with band energies, 3 runs (23 atoms, 24 k-points): from 87 s (bands at 16 k-points) to 5.5 min (bands at 122 k-points) on 16 vCPUs (Intel Xeon), summing to 11 min.", "r²SCAN+SOC single point with band energies, 8 runs (23 atoms, 24 k-points): from 6.5 min to 19 min (both of those: bands at 166 k-points) on 16 vCPUs (Intel Xeon), summing to 1.7 h.", "BoltzTraP2, band interpolation and Boltzmann transport, 2 runs (23 atoms, 70 bands): 45 s (558 irreducible k-points) and 69 s (1,502 irreducible k-points) on 4 vCPUs (AMD EPYC).", "BoltzTraP2, band interpolation and search for valleys (23 atoms, 70 bands, 181 irreducible k-points): 2 s on 4 vCPUs (AMD EPYC).", "Together these used 30 vCPU-hours."]}}